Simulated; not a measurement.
{"formula": "La3Pd2Ge4", "space_group": "C2/m", "property": "plasma frequency and Fermi velocity", "method": {"name": "r²SCAN", "program": "The DFT code and BoltzTraP2 26.3.1", "known_error": "In our tests on 28 metals, its plasma frequencies missed the measured ones by 13% in the median and were mostly too high, most of all in the magnets Fe and FeSn, at 1.7 and 2.6 times the measured."}, "notes": ["BoltzTraP2 interpolated the bands from 2023 irreducible k-points. The sums over the Fermi surface are at 300 K, without spin–orbit coupling. The plasma frequency is Drude's, unscreened. All electrons are taken to have one mean free path λ, which isn't calculated. Correlations that make electrons heavier are left out."], "structure": {"cell": {"a": 11.464, "b": 4.339, "c": 8.606, "beta": 101.47}, "sites": [["La", "2a", 0, 0, 0], ["La", "4i", 0.3351, 0, 0.3353], ["Pd", "4i", 0.3915, 0, 0.7206], ["Ge", "4i", 0.0526, 0, 0.385], ["Ge", "4i", 0.2775, 0, 0.9357]], "relaxed_in": "r²SCAN", "starting_structure": "a calculated one from the Alexandria database"}, "values": {"plasma_frequency_eV": 2.55, "rms_fermi_velocity_1e5_m_per_s": 3.36, "resistivity_times_mean_free_path_1e-16_ohm_m2": 28.5, "lowest_plasma_frequency_eV": 1.93, "highest_plasma_frequency_eV": 2.87, "resistivity_times_mean_free_path_along_best_axis_1e-16_ohm_m2": 23.0, "resistivity_times_mean_free_path_along_worst_axis_1e-16_ohm_m2": 45.1}, "ground_state": {"method": "r²SCAN", "program": "dft", "energy_above_hull_meV_per_atom": 1, "magnetic_order": "none"}, "notes_on_the_results": {"notes": ["The plasma frequency is 2.87 eV at 9° from [10−1], 2.76 along b and 1.93 at 24° from the normal to the ab plane, with a root mean square of 2.55. On their own k-mesh, these sums have 0.51 states per eV and atom at the Fermi level.", "The resistivity times λ is 23.0 × 10⁻¹⁶ Ω m² at 15° from a, 25.4 along b and 45.1 at 15° from the normal to the ab plane, with a harmonic mean of 28.5."]}, "run_times": {"this_property": ["r²SCAN single point with band energies, 8 runs (9 atoms, 225 k-points): from 12 s (bands at 112 k-points) to 35 s (bands at 1,012 k-points) on 16 vCPUs (AMD EPYC), summing to 3.6 min.", "BoltzTraP2, band interpolation and Boltzmann transport, 4 runs (9 atoms, 5 bands): from 4 s (112 irreducible k-points) to 19 s (2,023 irreducible k-points) on 4 vCPUs (AMD EPYC), summing to 32 s.", "Together these used 60 vCPU-minutes."]}}